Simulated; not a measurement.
{"formula": "Sr8PdGa2", "space_group": "C2/m", "property": "barrier to an atom's migration", "of": {"atom": "Sr", "mechanism": "interstitial", "path": "the easiest"}, "method": {"name": "a search for hops in the learned potential PET-OMat, which gave no path to be calculated in r²SCAN+rVV10", "program": "UPET 0.3.1 and ASE 3.30", "known_error": "For self-interstitials in our tests, plain r²SCAN was within 0.06 eV of the measured barrier in four pure metals, and 0.8 eV above it in platinum."}, "notes": ["Within one search, any second potential only recalculates the energies, with no atom moved, and its figures aren't given here.", "The remaining notes are on the crystal's structure and ground state.", "r²SCAN+rVV10 can give a metal moments that are too large, or that the real one lacks, and can choose the wrong order."], "caution": "The crystal's structure or ground state is in some doubt; see the notes after the results.", "structure": {"cell": {"a": 24.257, "b": 4.363, "c": 8.661, "beta": 90.94}, "sites": [["Sr", "4i", 0.1123, 0, 0.5268], ["Sr", "4i", 0.1251, 0, 0.0088], ["Sr", "4i", 0.2577, 0, 0.2811], ["Sr", "4i", 0.4897, 0, 0.7626], ["Pd", "2a", 0, 0, 0], ["Ga", "4i", 0.3431, 0, 0.715]], "relaxed_in": "r²SCAN+rVV10", "starting_structure": "a calculated one from the Alexandria database"}, "values": {"barrier_eV": null}, "ground_state": {"method": "r²SCAN+rVV10", "program": "dft", "energy_above_hull_meV_per_atom": 60, "magnetic_order": "ferromagnetic", "kind_of_order_is_decided_in_this_method": false}, "notes_on_the_results": {"notes": ["No barrier is given, since in the learned potential PET-OMat the atoms round the interstitial rearrange too far for it to be followed from site to site, which can be a sign that the crystal itself is unstable. That rests on structures that the potential relaxed and DFT didn't.", "The remaining notes are on the crystal's structure and ground state.", "The magnetic order is undecided, since a rougher run with opposed spins, which are slight within the atomic spheres, ended near or below parallel spins and wasn't followed up."]}, "run_times": {"this_property": ["The learned potential PET-OMat, relaxations and nudged elastic bands for an interstitial's hops, unfinished (56 atoms): 32 s on 16 vCPUs (AMD EPYC)."]}}